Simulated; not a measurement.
{"formula": "Li3Y3ZrSe8", "space_group": "R-3m", "property": "effective masses", "method": {"name": "r²SCAN without spin–orbit coupling or phonons, as the bare bands' conductivity masses, averaged over each edge's carriers at 300 K", "program": "The DFT code and BoltzTraP2 26.3.1", "known_error": "In our tests against HSE06 with spin–orbit coupling, r²SCAN's mean masses were 8% off for the electrons of 12 semiconductors and 13% off for the holes of nine, which were mostly too light."}, "notes": ["A carrier's mass is the harmonic mean over directions.", "The distance to the next band is the least at one k-point, among the states within 0.1 eV of the edge.", "Coordinates of k are in the reciprocal axes of the conventional cell.", "The remaining notes are on the crystal's structure and ground state.", "The gap in r²SCAN is typically 20 to 30% too narrow, by our tests."], "structure": {"cell": {"a": 8.056, "c": 19.443}, "sites": [["Li", "9d", 0.5, 0, 0.5], ["Y", "9e", 0.5, 0, 0], ["Zr", "3a", 0, 0, 0], ["Se", "6c", 0, 0, 0.249], ["Se", "18h", 0.1589, 0.8411, 0.0811]], "relaxed_in": "r²SCAN", "starting_structure": "a calculated one from the Alexandria database"}, "values": {"electron_mass_mₑ": 0.7, "electron_masses_by_direction_mₑ": {"in the ab plane": 0.57, "along c": 1.3}, "electron_density_of_states_mass_mₑ": 0.71, "effective_density_of_conduction_states_at_300_K_per_cm3": 1.5e+19, "conduction_bottom_at": "Γ", "distance_to_the_next_conduction_band_eV": 0.07, "hole_mass_mₑ": 0.85, "hole_masses_by_direction_mₑ": {"in the ab plane": 2.0, "along c": 0.4}, "hole_density_of_states_mass_mₑ": 2.5, "effective_density_of_valence_states_at_300_K_per_cm3": 9.9e+19, "valence_top_at": "near k = (0.09, 0.07, 0)", "distance_to_the_next_valence_band_eV": 0.0}, "ground_state": {"method": "r²SCAN", "program": "dft", "energy_above_hull_meV_per_atom": 4, "magnetic_order": "none"}, "run_times": {"this_property": ["r²SCAN single point with band energies, 3 runs (15 atoms, 3×3×3 k-mesh): from 10 s (bands at 1 k-point) to 32 s (bands at 26 k-points) on 4 vCPUs (Intel Xeon), summing to 69 s.", "r²SCAN single point with band energies, 4 runs (15 atoms, 3×3×3 k-mesh): from 10 s (bands at 214 k-points) to 23 s (bands at 320 k-points) on 16 vCPUs (AMD EPYC), summing to 63 s.", "BoltzTraP2, band interpolation and Boltzmann transport (15 atoms, 6 bands, 365 irreducible k-points): 18 s on 4 vCPUs (Intel Xeon).", "Together these used 23 vCPU-minutes."]}}